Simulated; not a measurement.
{"step": "SiH2I2* → SiHI2* + H*", "covered_by": "Cl*, 8 in the cell, or 6.9 a nm²", "face": "NiSi(111)", "about": "Part of a network of reactions for the thermal atomic layer deposition of NiSi on itself. The slab was cut from the crystal at rev-vdW-DF2's lattice (a = 5.156, b = 3.364, c = 5.600 Å), and is 8.2 Å thick, with its lowest 57% of atoms held and Ni and Si outermost. In rev-vdW-DF2 it had the lowest surface energy, by only 1 to 3%, of 39 endings of 9 low-index faces that aren't polar, each in its smallest cell, at chemical potentials midway between those of the film's equilibria with its two neighbouring solids. In rev-vdW-DF2's tests of this slab with Cl, CO and an adatom, a finer k-mesh than the energies' moved an energy of adsorption by up to 0.01 eV (0.8%), a wider cell (where the site was the same) by 0.009 eV (0.7%), and more held layers by 0.03 eV (2.3%), where the percentages are of those energies' mean size.", "method": "Plane-wave PAW DFT in our DFT code. rev-vdW-DF2 made the structures and vibrations, from starts that learned potentials proposed, and r²SCAN+rVV10, optB88-vdW and RPBE are single points on those structures. optB88-vdW is close kin to rev-vdW-DF2, so their agreement shows little. RPBE has no dispersion, so it binds large fragments too weakly, to the slab and to each other. A star marks what is adsorbed. Energies are electronic, with no zero-point energy unless they say so. PET-MAD ran with D3 dispersion. The slab is Ni42Si48, with its lowest 51 atoms held, in a cell of 1.16 nm² by 25 Å, with a dipole correction. Its k-mesh is 2×2 shifted for structures and 3×3 shifted for energies, which are extrapolated from a Gaussian smearing of 0.2 eV. Each energy had a search for lower electronic states. rev-vdW-DF2's also tested for a magnet, and the other methods have spin only where it found one. In a bond or a structure the slab's atoms are marked (s) and the layer's (l), and z is from the slab's highest atom under the layer alone. Atoms count as bonded within 1.22 times the sum of their covalent radii plus 0.1 Å, and hollows of different stacking aren't told apart. Wavenumbers are with the slab held still, so by the reduced mass the stretch of a bond to one of its atoms is too low, by up to about half where that atom is much the lighter. The layer is held still too, so the stretch of a heavy atom's bond to one of its light atoms can be several times too low. The layer's copies are spectators, and whatever the equation names is added to them. Every structure has that same count, which stay whole on the slab but are arranged anew, and its energy is taken against the layer alone, as its own search arranged it, which needn't be the lowest way. What is added can squeeze the spectators into the rest of a small cell, which can cost more than on a wide face at this coverage. Only a metal atom that is added, bare or in a complex, may bond to spectators, and not if one of its ligands is their like. Any other bond to one counts as another species, and so as another step. Whether such a layer would form, or last at a process's temperature, isn't tested here. Each reactant and product is at its lowest found, in a cell of its own with the whole layer. But SiH2I2* was sought by landing the free molecule, so a lower form may lie behind a barrier. A path may pass through such a form, and the values still count from the given one.", "the_layer_alone_in_rev-vdW-DF2": {"copies_by_their_bonds": {"Cl to 1 Si": 6, "Cl to 1 Ni and 1 Si": 2}}, "search": "The learned potential PET-MAD began 18 scans and 40 guesses with the bonds half made, tried tops in 64 further arrangements of the spectators, and refined the lowest. DFT tried 3 of its lowest paths, and a lower one may exist. Moves between sites, of the spectators too, are taken to be faster than the step.", "known_errors": ["Against 15 barriers of small molecules on Ru, Rh, Ir and NiAl, derived from measurements (three are those of functionals that match molecular beams, one of them RPBE), the mean absolute error was 0.41 eV (46% of the mean size) in rev-vdW-DF2, 0.50 (55%) in r²SCAN+rVV10, 0.35 (39%) in optB88-vdW and 0.16 (18%) in RPBE. On average rev-vdW-DF2 put the 7 from the gas 0.56 eV (77%) too low, the 5 splittings on the surface 0.29 eV (31%) too low and the 3 recombinations 0.28 eV (22%) too high. In rev-vdW-DF2, 29 differences between them of over 0.2 eV (0.87 on average) were 58% off, and 86% had the right sign. So rev-vdW-DF2 missed our pass mark (0.2 eV and 25%, with differences under 50% off and 85% right in sign). RPBE met it. Trends between faces are barely tested. No measured case had a halogen, a precursor or a large ligand, or was on Mo or a silicide.", "That check is of clean faces. Among spectators only two values were checked, water's binding among O on Ru and CO's barrier to burning among O on Rh (with 0.44 of a layer, against the measured 0.5), and the mean absolute error was 0.18 eV (20% of the mean size) in rev-vdW-DF2, 0.33 (37%) in r²SCAN+rVV10, 0.18 (21%) in optB88-vdW and 0.27 (30%) in RPBE. These are too few for a pass.", "A lower arrangement may exist. A fragment that is no step's reactant has seldom had such a start.", "Of 161 random states and tops on covered faces, a search twice as long from another seed found one lower by over 0.1 eV for 29 (18%), by 1.12 eV at most, and only a higher one for 25. It found one for 1 of the 2 that had none.", "In 14 random cases with no spin in the narrower cells, VASP's r²SCAN+rVV10 gave the saddles' heights over their two ends within 0.008 eV of this program's on average (1.0% of their mean size), and 0.04 eV at worst."], "outcome": "The top is a saddle that was converged on DFT's forces, with a negative curvature along its mode. DFT relaxations from its two sides gave the structures before and after it. Those could stop at 0.05 eV/Å, so either may be a shelf and no true minimum.", "top_above_the_reactants_eV": {"covered": {"rev-vdW-DF2": 0.8, "r²SCAN+rVV10": 0.82, "optB88-vdW": 0.98, "RPBE": 1.69, "range": "0.89 eV, 83% of their mean size (0.18 eV without RPBE)"}}, "top_above_the_free_molecule_eV": {"covered": {"rev-vdW-DF2": 0.33, "r²SCAN+rVV10": 0.34, "optB88-vdW": 0.36, "RPBE": 2.02, "range": "1.69 eV, 222% of their mean size (0.03 eV without RPBE)", "signs": "agree"}}, "top_above_the_products_eV": {"covered": {"rev-vdW-DF2": 0.52, "r²SCAN+rVV10": 0.73, "optB88-vdW": 0.53, "RPBE": 0.53, "range": "0.21 eV, 36% of their mean size (0.21 eV without RPBE)"}}, "reaction_energy_eV": {"covered": {"rev-vdW-DF2": 0.27, "r²SCAN+rVV10": 0.09, "optB88-vdW": 0.45, "RPBE": 1.16, "range": "1.07 eV, 217% of their mean size (0.36 eV without RPBE)", "signs": "agree"}, "clean": {"rev-vdW-DF2": -1.38, "r²SCAN+rVV10": -1.54, "optB88-vdW": -1.3, "RPBE": -1.2}}, "rates": {"about": "By transition-state theory, at kT/h over the highest in free energy of the top and the two sides, with no tunnelling, diffusion or count of equivalent paths. Where two fragments meet, a constant is per site, and is to be multiplied by both coverages. The adsorbate's atoms vibrate harmonically on a rigid slab, with imaginary modes and those under 50 cm⁻¹ raised to that, which understates the entropy of what is loosely bound. They leave out the layer's own vibrations and the entropy of its arrangements.", "°C": [200, 300, 400], "forward": {"rev-vdW-DF2_zero_point_change_to_the_top_eV": -0.07, "rev-vdW-DF2_prefactor_over_the_top_at_300_°C_per_s": "3.2e+12", "log10_rate_constant_per_s": {"rev-vdW-DF2": [4.7, 6.1, 7.1], "r²SCAN+rVV10": [4.4, 5.9, 6.9], "optB88-vdW": [2.7, 4.5, 5.7], "RPBE": [-4.8, -1.8, 0.4], "range": [9.5, 7.9, 6.7], "range_without_RPBE": [2.0, 1.6, 1.4]}}, "backward": {"rev-vdW-DF2_zero_point_change_to_the_top_eV": -0.05, "rev-vdW-DF2_prefactor_over_the_top_at_300_°C_per_s": "1.4e+13", "log10_rate_constant_per_s": {"rev-vdW-DF2": [8.0, 9.0, 9.6], "r²SCAN+rVV10": [5.8, 7.1, 8.1], "optB88-vdW": [8.0, 8.9, 9.6], "RPBE": [7.9, 8.9, 9.6], "range": [2.2, 1.9, 1.5], "range_without_RPBE": [2.2, 1.9, 1.5]}}, "from_the_gas": {"about": "Of an ideal gas that is trapped at every collision, and then either leaves or takes this step, on 15 sites a nm². It assumes a free way to where the path begins, which may be a ready hole in the layer, so the real chance may be orders of magnitude lower.", "collisions_per_site_and_s_at_10_Pa": [4800.0, 4400.0, 4000.0], "log10_chance_per_collision_if_the_way_in_is_free": {"rev-vdW-DF2": [-8.0, -7.3, -6.7], "r²SCAN+rVV10": [-8.1, -7.4, -6.8], "optB88-vdW": [-8.4, -7.6, -7.0], "RPBE": [-26.0, -22.1, -19.4], "range": [18.0, 14.8, 12.7], "range_without_RPBE": [0.4, 0.3, 0.3]}}}, "in_rev-vdW-DF2": {"apart": {"SiH2I2*": "it lies clear of the slab", "H*": "H to 1 Si", "SiHI2*": "Si to 1 Ni and 1 Si; H to 1 Ni"}, "along_the_path": {"before": {"eV_against_the_top_on_the_structures_mesh": -0.26, "parting_Si2–H4_Å": 1.55, "bonded": "H to 1 Ni"}, "top": {"eV_against_the_top_on_the_structures_mesh": 0.0, "parting_Si2–H4_Å": 2.33, "bonded": "Si to 1 Ni; H to 1 Ni and 1 Si"}, "after": {"eV_against_the_top_on_the_structures_mesh": -0.03, "parting_Si2–H4_Å": 2.52, "bonded": "Si to 1 Ni; H to 2 Ni and 1 Si"}}, "at_the_top": {"bonds_to_the_slab_Å": {"Si2–Ni(s)": [2.32], "H4–Ni(s)": [1.55], "H4–Si(s)": [1.77]}, "own_bonds_Å": {"I1–Si2": 2.5, "Si2–H3": 1.5, "Si2–I5": 2.48}, "bader_charge_e": -0.18, "bader_charges_e": {"I1": -0.39, "Si2": 1.56, "H3": -0.61, "H4": -0.32, "I5": -0.41}, "work_function_eV": {"the_layer_alone": 5.57, "with_it": 5.51}, "wavenumbers_cm-1": "200i 26 39 51 58 63 102 209 332 351 630 690 851 1656 2078", "to_the_nearest_spectators_Å": ["H3–Cl(l) 2.77", "I1–Cl(l) 3.61", "I1–Cl(l) 3.64"], "structure_Å": "I1 0.00 0.00 2.84; Si2 -1.21 -1.99 1.94; H3 -0.12 -3.02 1.88; H4 -3.11 -2.72 0.81; I5 -2.56 -2.85 3.83; Ni(s) -2.25 -1.85 -0.13; Si(s) -4.53 -2.49 -0.23; Cl(l) 0.91 -5.59 1.93; Cl(l) -3.48 0.55 2.05; Cl(l) 3.39 0.81 1.77"}}, "notes": ["SiH2I2* is bound differently on the clean face (I to 1 Si), so the two faces' values are of unlike states.", "The clean face's top is no saddle.", "Where a top lies below the reactants or the products, the barrier is only the rise to the higher of those.", "In RPBE the reactant lies above the free molecule at this structure, so barriers and rates from that state mean little there."], "doubts": ["Some of these results are doubtful; see the notes after them."], "notes_on_the_results": {"doubts": ["On PET-MAD 24 of 56 starts of SiH2I2* broke up, so it may split where it reaches the slab, as most of those starts put it in a ready hole in the layer. Its state is only the lowest that stayed whole.", "In rev-vdW-DF2 1 of 3 starts of SiH2I2* on the clean face didn't stay as they were. The lowest of those became SiH2I* + I*, 1.44 eV below the given state, which may be short-lived.", "In rev-vdW-DF2 1 of 5 starts of SiHI2* on the clean face didn't stay as they were. The lowest of those became SiI2* + H*, 0.13 eV below the given state, which may be short-lived."]}, "run_times": ["a search for a fragment's layers with the learned potential PET-MAD (106 atoms): 2,197 s on 16 vCPUs (AMD EPYC).", "anneals by molecular dynamics, and relaxations with a learned potential, and not DFT (98 atoms): 112 s on one shared H100.", "relaxations with a learned potential, and not DFT (98 atoms): 1 s on one shared H100.", "rev-vdW-DF2 relaxation of a slab in our DFT code, 5 runs (98 atoms): 70 to 143 s each on 16 vCPUs (AMD EPYC).", "rev-vdW-DF2 single point on a slab in our DFT code, with a search for lower electronic states, 3 runs (98 to 103 atoms): 60 to 374 s each on 16 vCPUs (AMD EPYC, Intel Xeon).", "a search for a fragment's poses with the learned potential PET-MAD (95 atoms): 556 s on 16 vCPUs (AMD EPYC).", "a search for a step's saddles with the learned potential PET-MAD, 2 runs (95 to 103 atoms): 968 to 1,423 s each on 16 vCPUs (AMD EPYC).", "a search for a fragment's poses among spectators with the learned potential PET-MAD (103 atoms): 480 s on 16 vCPUs (Intel Xeon).", "rev-vdW-DF2 search for a saddle and its ends in our DFT code, with the learned potential PET-MAD choosing the steps (103 atoms): 1,280 s on 16 vCPUs (Intel Xeon).", "r²SCAN+rVV10 single point on a slab in our DFT code, with a search for lower electronic states, 2 runs (98 to 103 atoms): 169 to 278 s each on 16 vCPUs (AMD EPYC).", "optB88-vdW single point on a slab in our DFT code, with a search for lower electronic states, 2 runs (98 to 103 atoms): 76 to 86 s each on 16 vCPUs (AMD EPYC).", "RPBE single point on a slab in our DFT code, with a search for lower electronic states, 2 runs (98 to 103 atoms): 48 to 53 s each on 16 vCPUs (AMD EPYC).", "rev-vdW-DF2 force constants of an adsorbate by finite differences in our DFT code (103 atoms): 476 s on 16 vCPUs (AMD EPYC)."]}